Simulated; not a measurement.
{"formula": "Ba2SeO5", "space_group": "I4mm", "property": "surface energy and band edges", "of": {"face": "(1 0 1)", "terminations": ["BaO, with 2 O at 0.32 Å beneath it as cut", "Ba, with 2 O at 0.08 Å beneath it as cut"]}, "method": {"name": "r²SCAN on a slab", "program": "dft"}, "notes": ["The cut breaks 17.2 Ba–O (2.74 to 3.03 Å) bonds per nm², for the two new faces together.", "The slab's two sides differ, so its energy and stress are their means, and any pair of numbers is in the order of the terminations.", "The slab is bare and stoichiometric. A learned potential (PET-OMat) chose its cut.", "The remaining notes are on the crystal's structure and ground state.", "The gap in r²SCAN is typically 20 to 30% too narrow, by our tests."], "caution": "Some of these results are doubtful; see the notes after them.", "structure": {"cell": {"a": 5.99, "c": 7.648}, "sites": [["Ba", "4b", 0, 0.5, 0], ["Se", "2a", 0, 0, 0.2294], ["O", "2a", 0, 0, 0.0107], ["O", "8c", 0.2044, 0.2044, 0.2781]], "relaxed_in": "r²SCAN", "starting_structure": "a calculated one from the Alexandria database", "slab": {"atoms": 40, "thickness_A": 23.6, "surface_cell": {"a": 5.71, "b": 5.71, "gamma": 63.3}}}, "values": {"mean_surface_energy_J_per_m2": null, "ionisation_energy_eV": null, "electron_affinity_eV": null}, "ground_state": {"method": "r²SCAN", "program": "dft", "energy_above_hull_meV_per_atom": 28, "magnetic_order": "none"}, "notes_on_the_results": {"notes": ["As cut, the slab has an electric field inside, from a polar cut or from charge that passes between its sides, and it wasn't relaxed. Another termination of this face needn't have one. Such a field tilts a slab's levels, and makes its energy depend on its thickness. So its figures are unreliable, and none is given as a value."], "on_the_method": {"known_error": "None applies, since it gives no value."}}, "run_times": {"this_property": ["The learned potential PET-OMat, first guess at the structure, which DFT may not use (8 atoms): 7 s on 4 vCPUs (Intel Xeon).", "The learned potential PET-OMat, screening and relaxations of candidate slabs, 4 runs (at most 128 atoms): from 97 s (1 face) to 5.5 min (12 faces) on 16 vCPUs, summing to 11 min.", "r²SCAN single point, 11 runs (cell with vacuum): from 12 s (40 atoms, 12 k-points) to 62 s (56 atoms, 12 k-points) on 16 vCPUs, summing to 6.1 min.", "r²SCAN single point, 4 runs: from 11 s (8 atoms, 96 k-points) to 27 s (16 atoms, 54 k-points) on 4 vCPUs (Intel Xeon), summing to 75 s.", "r²SCAN relaxation in a fixed cell, 6 runs (6 k-points, cell with vacuum): from 14 s (40 atoms, 7 steps) to 2.4 min (96 atoms, 8 steps) on 16 vCPUs, summing to 8.3 min.", "r²SCAN single point with band energies, 3 runs (cell with vacuum): from 82 s (96 atoms, 6 k-points, bands at 17 k-points) to 3.1 min (56 atoms, 12 k-points, bands at 22 k-points) on 16 vCPUs, summing to 7.0 min.", "r²SCAN single point with band energies (8 atoms, 75 k-points, bands at 1 k-point): 9 s on 4 vCPUs (Intel Xeon).", "HSE06 single point with band energies (8 atoms, 75 k-points, bands at 2 k-points): 32 s on 16 vCPUs (Intel Xeon).", "HSE06 single point (64 atoms, 4 k-points, cell with vacuum): 2.5 min on 16 vCPUs (Intel Xeon).", "Together these used 9.5 vCPU-hours.", "These runs were for 5 cuts of its faces together."]}}